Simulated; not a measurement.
{"formula": "Rb2MgHf2Se6", "space_group": "C2/m", "property": "effective masses", "method": {"name": "r²SCAN+rVV10 without spin–orbit coupling or phonons, as the bare bands' conductivity masses, averaged over each edge's carriers at 300 K", "program": "The DFT code and BoltzTraP2 26.3.1", "known_error": "In our tests against HSE06 with spin–orbit coupling, r²SCAN's mean masses were 8% off for the electrons of 12 semiconductors and 13% off for the holes of nine, which were mostly too light."}, "notes": ["A carrier's mass is the harmonic mean over directions.", "The distance to the next band is the least at one k-point, among the states within 0.1 eV of the edge.", "Coordinates of k are in the reciprocal axes of the conventional cell.", "The remaining notes are on the crystal's structure and ground state.", "The gap in r²SCAN+rVV10 is typically 20 to 30% too narrow, by our tests.", "With spin–orbit coupling a gap in r²SCAN+rVV10 is usually too narrow, so it needn't be nearer the real one than the gap without."], "values": {"electron_mass_mₑ": 0.77, "electron_masses_by_direction_mₑ": {"along a": 0.53, "along b": 0.61, "normal to the ab plane": 2.5}, "electron_density_of_states_mass_mₑ": 2.3, "effective_density_of_conduction_states_at_300_K_per_cm3": 9e+19, "conduction_bottom_at": "zone-boundary point k = (0, 1, 0)", "distance_to_the_next_conduction_band_eV": 0.18, "hole_mass_mₑ": 0.66, "hole_masses_by_direction_mₑ": {"along b": 0.41, "along a": 0.48, "normal to the ab plane": 20}, "hole_density_of_states_mass_mₑ": 1.8, "effective_density_of_valence_states_at_300_K_per_cm3": 5.9e+19, "valence_top_at": "Γ", "distance_to_the_next_valence_band_eV": 0.0}, "structure": {"cell": {"a": 6.726, "b": 11.644, "c": 8.347, "beta": 105.14}, "sites": [["Rb", "4g", 0, 0.164, 0], ["Mg", "2c", 0, 0, 0.5], ["Hf", "4h", 0, 0.3331, 0.5], ["Se", "4i", 0.284, 0, 0.312], ["Se", "8j", 0.2317, 0.1697, 0.6867]], "relaxed_in": "r²SCAN+rVV10", "starting_structure": "a calculated one from the Alexandria database"}, "ground_state": {"method": "r²SCAN+rVV10", "program": "dft", "energy_above_hull_meV_per_atom": 0, "magnetic_order": "none"}, "run_times": {"this_property": ["r²SCAN+rVV10 single point with band energies, 5 runs (11 atoms, 30 k-points): from 11 s (bands at 55 k-points) to 32 s (bands at 320 k-points) on 16 vCPUs, summing to 1.9 min.", "BoltzTraP2, band interpolation and Boltzmann transport (11 atoms, 5 bands, 582 irreducible k-points): 6 s on 4 vCPUs (AMD EPYC).", "Together these used 32 vCPU-minutes."]}}